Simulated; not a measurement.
{"formula": "SrAu3Ga4", "space_group": "P4/mmm", "property": "surface energy and work function", "of": {"face": "(1 0 0)", "terminations": ["Au2Ga2, with SrAuGa2 at 2.19 Å beneath it as cut", "SrAuGa2, with Au2Ga2 at 2.20 Å beneath it as cut"]}, "method": {"name": "r²SCAN on a slab", "program": "dft", "known_error": "In our r²SCAN tests, work functions were 0.2 eV too low on average and up to 0.7 (37 faces of 16 crystals), and five elements' mean surface energies within 21% of measurement; compounds' are untested."}, "notes": ["The surface stress is rough: in our test on one face of a metal, it went from 0.8 to 1.9 N/m with the mesh and the thickness.", "The cut breaks 10.6 Au–Ga (2.62 to 2.64 Å), 10.6 Ga–Ga (3.10 Å), 10.6 Sr–Au (3.40 Å) and 5.3 Sr–Ga (3.57 Å) bonds per nm², for the two new faces together.", "The slab's two sides differ, so its energy and stress are their means, and any pair of numbers is in the order of the terminations.", "The slab is bare and stoichiometric. A learned potential (PET-OMat) chose its cut and starting positions, from which r²SCAN relaxed it, with its middle held. A reconstruction may have been missed, and no other thickness was tried.", "The values leave out spin–orbit coupling."], "structure": {"cell": {"a": 4.391, "c": 8.569}, "sites": [["Sr", "1a", 0, 0, 0], ["Au", "1b", 0, 0, 0.5], ["Au", "2h", 0.5, 0.5, 0.1623], ["Ga", "4i", 0, 0.5, 0.3289]], "relaxed_in": "r²SCAN", "starting_structure": "a calculated one from the Materials Project", "slab": {"atoms": 24, "thickness_A": 13.2, "surface_cell": {"a": 4.39, "b": 8.57, "gamma": 90.0}}}, "values": {"mean_surface_energy_J_per_m2": 0.84, "work_function_eV": [4.64, 3.61], "mean_tensile_surface_stress_averaged_over_directions_N_per_m": 1.5, "outer_atoms_move_out_from_slab_middle_A": [{"Au": -0.06, "Ga": 0.19}, {"Sr": -0.16, "Au": -0.01, "Ga": 0.07}]}, "ground_state": {"method": "r²SCAN", "program": "dft", "energy_above_hull_meV_per_atom": 2, "magnetic_order": "none"}, "run_times": {"this_property": ["The learned potential PET-OMat, first guess at the structure, which DFT may not use (8 atoms): 8 s on 4 vCPUs (Intel Xeon).", "The learned potential PET-OMat, screening and relaxations of candidate slabs, 3 runs (at most 112 atoms): from 30 s (1 face) to 4.2 min (12 faces) on 16 vCPUs, summing to 5.2 min.", "r²SCAN relaxation in a fixed cell (32 atoms, 27 k-points, cell with vacuum, 4 steps): 3.1 min on 4 vCPUs (Intel Xeon 6975P-C).", "r²SCAN relaxation in a fixed cell, 3 runs (cell with vacuum): from 20 s (16 atoms, 81 k-points, 4 steps) to 39 s (24 atoms, 45 k-points, 5 steps) on 16 vCPUs (AMD EPYC), summing to 88 s.", "r²SCAN single point, 4 runs: from 35 s (8 atoms, 1,352 k-points) to 2.5 min (32 atoms, 65 k-points, cell with vacuum) on 4 vCPUs, summing to 5.3 min.", "r²SCAN single point, 4 runs: from 12 s (16 atoms, 648 k-points) to 42 s (24 atoms, 91 k-points, cell with vacuum) on 16 vCPUs (AMD EPYC), summing to 1.7 min.", "Together these used 2.8 vCPU-hours.", "These runs were for 4 cuts of its faces together."]}}